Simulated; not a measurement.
{"series": "Core levels after a step on bare β-Si₃N₄(0001): HfL₄ dissociates at its bond to L", "what_changes": "the ligand L", "about": "These values are gathered from the members' own records, and the series may have further members that aren't given here. A pair of members is compared in the methods that have both. The methods disagree on it if two put it in opposite orders, each by more than any stated margin, and it's otherwise too close to tell if one is within that margin. Signs are counted likewise. A percentage is null where the mean size is within the margin. Agreement between methods doesn't show that they're right.", "quantities": [{"quantity": "Hf 4f7/2 binding energy from the clean face's vacuum level, in eV", "methods_and_checks": ["Plane-wave PAW DFT in VASP 6.6.1, as the difference of total energies with and without a core hole, corrected on a surface for the hole's periodic images. Each functional takes the same structure, which r²SCAN+rVV10 in our DFT code relaxed, mostly from a learned potential's proposal. Each element's binding energies are tied to one measured line, so the functionals' agreement on their size shows little, and it's their changes between members that test them. The runs have a frozen core, and on our test molecules r²SCAN's 2p shifts of Al, Si, P and S were on average 6 to 7% larger than all-electron PySCF's, by up to 0.6 eV, and some metals' were off by as large a share or more. A small shift whose initial- and final-state parts nearly cancel can be off by a larger one. A member with unlike atoms of an element gives the sort that its note names. Unless the quantity names an element, that atom can be of another element from one member to the next, as the one that binds comes first. Outside metals each face has its own zero, its vacuum level, so a change of binding energy between faces includes that of their potentials, and spectra wouldn't show it as it stands. Members can differ in their site and coverage, and their own records have the known errors."], "members": [{"member": "Cl", "note": "4f7/2 of Hf in Cl3Hf, bonded to 3 Cl, and to 3 N of the surface; its own record has a doubt; its sort is unchecked against measurements. Its energy was slow to settle, probably as electrons drifted into a level that the hole pulls down, so every functional's value may include some or all of that transfer.", "r²SCAN": 22.86, "HSE06": 22.9, "PBEsol": 22.45}, {"member": "NEtMe", "note": "4f7/2 of Hf in C9H24HfN3, bonded to 3 N, H and 2 C, and to N of the surface; its own record has a doubt; its sort is unchecked against measurements. Its energy was slow to settle, probably as electrons drifted into a level that the hole pulls down, so every functional's value may include some or all of that transfer.", "r²SCAN": 22.74, "HSE06": 22.79, "PBEsol": 22.35}], "agreement": {"margin": 0.1, "all methods": {"on_each_member's_sign": {"agree": 2, "disagree": 0}, "on_each_pair's_order": {"agree": 0, "disagree": 0, "too_close_to_tell": 1}}, "HSE06 against r²SCAN": {"on_each_member's_sign": {"agree": 2, "disagree": 0}, "on_each_pair's_order": {"agree": 1, "disagree": 0}, "mean_difference": 0.045, "mean_absolute_difference_as_percent_of_the_mean_size": 0.2, "mean_absolute_difference_in_changes_between_members_as_percent_of_their_mean_size": 8.3}, "PBEsol against r²SCAN": {"on_each_member's_sign": {"agree": 2, "disagree": 0}, "on_each_pair's_order": {"agree": 0, "disagree": 0, "too_close_to_tell": 1}, "mean_difference": -0.4, "mean_absolute_difference_as_percent_of_the_mean_size": 1.8, "mean_absolute_difference_in_changes_between_members_as_percent_of_their_mean_size": 16.7}}}, {"quantity": "shift from the substrate's own line, of a surface atom that the species has changed, in eV", "methods_and_checks": ["Plane-wave PAW DFT in VASP 6.6.1, as the difference of total energies with and without a core hole, corrected on a surface for the hole's periodic images. Each functional takes the same structure, which r²SCAN+rVV10 in our DFT code relaxed, mostly from a learned potential's proposal. Each element's binding energies are tied to one measured line, so the functionals' agreement on their size shows little, and it's their changes between members that test them. The runs have a frozen core, and on our test molecules r²SCAN's 2p shifts of Al, Si, P and S were on average 6 to 7% larger than all-electron PySCF's, by up to 0.6 eV, and some metals' were off by as large a share or more. A small shift whose initial- and final-state parts nearly cancel can be off by a larger one. A member with unlike atoms of an element gives the sort that its note names. Unless the quantity names an element, that atom can be of another element from one member to the next, as the one that binds comes first. Outside metals each face has its own zero, its vacuum level, so a change of binding energy between faces includes that of their potentials, and spectra wouldn't show it as it stands. Members can differ in their site and coverage, and their own records have the known errors."], "members": [{"member": "Cl", "note": "2p3/2 of surface Si bonded to 3 N, and to Cl of the species; the mean of 1 at -0.29 and 3 at 1.27 in r²SCAN; its own record has a doubt; its sort is unchecked against measurements", "r²SCAN": 0.88, "HSE06": 0.94, "PBEsol": 0.83}, {"member": "NEtMe", "note": "2p3/2 of surface Si bonded to 3 N, and to N of the species; the mean of 1 at -0.63 and 2 at 0.47 in r²SCAN; its own record has a doubt; its sort is unchecked against measurements", "r²SCAN": 0.1, "HSE06": 0.15, "PBEsol": 0.1}], "agreement": {"margin": 0.1, "all methods": {"on_each_member's_sign": {"agree": 1, "disagree": 0, "too_close_to_tell": 1}, "on_each_pair's_order": {"agree": 1, "disagree": 0}}, "HSE06 against r²SCAN": {"on_each_member's_sign": {"agree": 1, "disagree": 0, "too_close_to_tell": 1}, "on_each_pair's_order": {"agree": 1, "disagree": 0}, "mean_difference": 0.055, "mean_absolute_difference_as_percent_of_the_mean_size": 11.2, "mean_absolute_difference_in_changes_between_members_as_percent_of_their_mean_size": 1.3}, "PBEsol against r²SCAN": {"on_each_member's_sign": {"agree": 1, "disagree": 0, "too_close_to_tell": 1}, "on_each_pair's_order": {"agree": 1, "disagree": 0}, "mean_difference": -0.025, "mean_absolute_difference_as_percent_of_the_mean_size": 5.1, "mean_absolute_difference_in_changes_between_members_as_percent_of_their_mean_size": 6.4}}}]}